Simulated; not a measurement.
{"formula": "YCuPH", "space_group": "P4/nmm", "property": "relaxed structure and formation energy", "method": {"name": "r²SCAN", "program": "dft", "known_error": "On compounds other than oxides and halides in our tests, it missed measured formation enthalpies by 0.06 eV per atom and volumes by 1.6% on average. Its competing phases and elements may have used any of our builds. Put on one zero, their energies agreed within 0.13 meV per atom in nine of ten, but about one magnetic run in fifty ended in another state."}, "notes": ["A learned potential took the relaxation's first steps, and DFT finished it. No distortion of lower symmetry was looked for, except any that an order of spins or orbitals brings, so the crystal may be unstable against one.", "The hull is built from a list of measured and predicted phases of these elements, in the same method. Most of those were relaxed by a learned potential and then loosely by DFT, which in a few left the potential's cell as it was.", "In our tests the cohesive energies of 22 transition metals missed by 0.4 eV per atom on average, and a compound carries its elements' errors in proportion.", "The formation energy leaves out zero-point energy, which matters with so much hydrogen.", "Our list of phases has no other structure of this formula, so none was compared."], "caution": "Some of these results are doubtful; see the notes after them.", "values": {"formation_energy_eV_per_atom": -0.946, "energy_above_hull_meV_per_atom": 0, "cohesive_energy_eV_per_atom": 4.38, "band_gap_eV": 0.0, "states_at_fermi_level_per_eV_per_atom": 0.03, "unenhanced_sommerfeld_coefficient_mJ_per_K2_per_mol_of_atoms": 0.07, "density_g_per_cm3": 5.54, "volume_Å3_per_atom": 13.82, "magnetic_order": "none", "dimensions_of_bonding": 3, "is_polar": false, "nearest_neighbours_Å": {"Y–H": 2.32, "Cu–P": 2.39}, "neighbours": {"Y": "4 H at 2.32 Å, 4 P at 2.87 Å and 4 Cu at 3.18 Å [1 more P at 3.80 Å]", "Cu": "4 P at 2.39 Å, 4 Cu at 2.65 Å and 4 Y at 3.18 Å [CuP₄ tetrahedron, angles 103 to 113°]", "P": "4 Cu at 2.39 Å and 4 Y at 2.87 Å", "H": "4 Y at 2.32 Å"}, "shortest_distances_of_other_pairs_Å": {"Y–Y": 3.75}, "lowest_mixture_of_other_formulas": [{"formula": "YP", "space_group": "Fm-3m", "share_of_atoms": 0.5, "formation_energy_eV_per_atom": -1.872, "structure_is_from": "the Materials Project"}, {"formula": "Cu", "share_of_atoms": 0.25}, {"formula": "H2", "share_of_atoms": 0.25}], "energy_above_that_mixture_meV_per_atom": -10}, "structure": {"origin_choice": 2, "cell": {"a": 3.752, "c": 7.852}, "sites": [["Y", "2c", 0.25, 0.25, 0.3271], ["Cu", "2a", 0.75, 0.25, 0], ["P", "2c", 0.25, 0.25, 0.8111], ["H", "2b", 0.75, 0.25, 0.5]], "relaxed_in": "r²SCAN", "before_relaxation": {"source": "a calculated one from the Alexandria database", "space_group": "P4/nmm", "origin_choice": 2, "cell": {"a": 3.774, "c": 7.811}, "sites": [["Y", "2c", 0.25, 0.25, 0.3276], ["Cu", "2a", 0.75, 0.25, 0], ["P", "2c", 0.25, 0.25, 0.8081], ["H", "2b", 0.75, 0.25, 0.5]]}}, "notes_on_the_results": {"notes": ["The states at the Fermi level are averaged over about 0.1 eV. Its bands overlap so little that this average may be what gives it most of them, so they and the Sommerfeld coefficient are only rough.", "Through its 4 P and 4 H, Y shares faces with 4 Y, edges with 4 Y and 4 Cu, and corners with 4 Y and 8 Cu. Through its 4 P, Cu shares edges with 4 Y and 4 Cu, and corners with 8 Y and 4 Cu (Cu–P–Cu 103°).", "The formation energy is relative to hcp Y (ferromagnetic in r²SCAN, unlike the real metal; the moments lower that metal by about 40 meV per Y atom), fcc Cu, black P (measured enthalpies usually start from red P or else from white P, which lies higher) and H₂ molecules.", "The relaxed crystal is itself among the listed phases, one from Alexandria.", "No lower state came from starting with parallel spins.", "It has no gap, as the valence and conduction bands overlap, by at least 0.07 eV.", "Its bands, in r²SCAN, touch or overlap only slightly, and that functional can close a real gap."]}, "run_times": {"relaxation_and_ground_state": ["The learned potential PET-MAD, first guess at the structure, which DFT may not use (8 atoms): 11 s on 4 vCPUs (Intel Xeon).", "r²SCAN single point, 5 runs (8 atoms): from 7 s (294 k-points, light settings) to 14 s (784 k-points) on 4 vCPUs (Intel Xeon), summing to 53 s.", "r²SCAN relaxation (8 atoms, 384 k-points, 6 steps): 15 s on 4 vCPUs (Intel Xeon).", "r²SCAN single point with band energies, 2 runs (8 atoms, 384 k-points): 9 s (bands at 25 k-points) and 12 s (bands at 205 k-points) on 4 vCPUs (Intel Xeon).", "r²SCAN single point with band energies (8 atoms, 384 k-points, bands at 569 k-points): 12 s on 16 vCPUs (Intel Xeon).", "Together these used 9.9 vCPU-minutes."]}}